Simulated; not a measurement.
{"formula": "BaGe2F6", "space_group": "C2/c", "property": "dielectric response", "method": {"name": "r²SCAN perturbation theory, at 0 K", "program": "dft", "known_error": "In our tests against measurements, in r²SCAN, electronic permittivities of main-group and closed-shell compounds were typically 4% too high (65 crystals), and static ones under 20 were 4% off (85, mostly measured at room temperature)."}, "notes": ["The indices and the reflectance, at normal incidence, hold well below the gap and above the vibrations, and the polarisability is by Clausius and Mossotti's relation. A single permittivity is a mean over directions, and the single index and the reflectance follow from the mean electronic permittivity. The principal indices are listed lowest first, and the birefringence is their spread.", "Tensors have x along a and y in the plane of a and b, and a Born tensor is that of the atom at its site's listed position, with a row for each direction of the field. An element's sites are numbered in the structure's order.", "The listed frequencies are harmonic, at Γ and transverse, with each degenerate set given once. Stability away from Γ wasn't calculated.", "The remaining notes are on the crystal's structure and ground state.", "The gap of a halide in r²SCAN is typically 25 to 35% too narrow, by our tests."], "values": {"static_permittivity": 7.31, "electronic_permittivity": 2.52, "ionic_permittivity": 4.8, "refractive_index": 1.59, "principal_refractive_indices": [1.569, 1.588, 1.602], "birefringence": 0.033, "reflectance_below_the_gap": 0.051, "electronic_polarisability_Å3_per_formula_unit": 12.8, "static_permittivity_tensor": [[8.34, 0, 1.11], [0, 6.15, 0], [1.11, 0, 7.45]], "electronic_permittivity_tensor": [[2.56, 0, 0.02], [0, 2.46, 0], [0.02, 0, 2.53]], "born_charges_e": [{"site": "Ba", "mean": 2.78, "tensor": [[2.85, 0, 0.1], [0, 2.72, 0], [0.1, 0, 2.75]]}, {"site": "Ge", "mean": 2.23, "tensor": [[2.35, -0.03, -0.03], [-0.03, 2.12, -0.07], [-0.04, -0.03, 2.23]]}, {"site": "F1", "mean": -1.18, "tensor": [[-0.76, -0.41, -0.12], [-0.11, -1.92, -0.32], [-0.02, -0.36, -0.87]]}, {"site": "F2", "mean": -1.23, "tensor": [[-1.5, -0.34, -0.46], [-0.2, -0.87, -0.35], [-0.62, -0.51, -1.32]]}, {"site": "F3", "mean": -1.21, "tensor": [[-1.51, -0.04, 0.56], [0.2, -0.69, -0.21], [0.64, -0.07, -1.42]]}], "infrared_active_frequencies_cm-1": [52, 65, 83, 86, 87, 104, 113, 113, 137, 141, 153, 174, 217, 235, 276, 283, 300, 312, 408, 419, 441, 460, 522, 536], "permittivity_that_each_adds": [0.61, 0.31, 0.0, 0.01, 0.76, 0.63, 0.28, 0.0, 0.32, 0.22, 0.26, 0.09, 0.13, 0.04, 0.03, 0.06, 0.17, 0.0, 0.36, 0.01, 0.24, 0.13, 0.04, 0.09], "other_optical_frequencies_cm-1": [42, 54, 72, 78, 81, 93, 93, 110, 112, 118, 127, 131, 137, 168, 171, 242, 246, 272, 275, 301, 312, 444, 457, 468, 476, 535, 543], "highest_polar_longitudinal_frequency_cm-1": 580}, "structure": {"cell": {"a": 11.579, "b": 8.097, "c": 8.505, "beta": 126.75}, "sites": [["Ba", "4e", 0, 0.1492, 0.25], ["Ge", "8f", 0.1665, 0.3982, 0.7481], ["F", "8f", 0.1075, 0.3884, 0.1582], ["F", "8f", 0.141, 0.031, 0.0837], ["F", "8f", 0.1976, 0.3661, 0.5592]], "relaxed_in": "r²SCAN", "starting_structure": "a calculated one from the Alexandria database"}, "ground_state": {"method": "r²SCAN", "program": "dft", "energy_above_hull_meV_per_atom": 60, "magnetic_order": "none"}, "notes_on_the_results": {"notes": ["Of the 4.80 that the ions add to the mean permittivity, 0.76 comes from the vibration at 87 cm⁻¹ (kinetic energy 77% F and 13% Ba), 0.63 from that at 104 cm⁻¹ (49% Ba, 26% Ge and 25% F) and 0.61 from that at 52 cm⁻¹ (55% Ge and 36% F). The polar vibrations' mean frequency, weighted by what each adds and taken over inverse squares, is 94 cm⁻¹.", "The lowest optical vibration's kinetic energy is 49% Ge and 44% F, and the highest one's 82% F and 18% Ge.", "The structure's symmetry forbids piezoelectricity."]}, "run_times": {"this_property": ["r²SCAN DFPT Γ-point phonons, permittivity and Born charges with their ground state (18 atoms, 32 k-points, further k-points of its own for the field's response): 37 s on 16 vCPUs (AMD EPYC)."]}}